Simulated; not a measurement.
{"formula": "TlMnCl3", "space_group": "Pm-3m", "property": "the elastic constants, and the bulk, shear and Young's moduli", "method": {"name": "small strains, starting from the crystal as relaxed in r²SCAN+U+rVV10 (U = 1.7 eV on Mn)", "program": "our DFT code", "run_in": "r²SCAN+U+rVV10", "as_run": ["Our DFT code strained the relaxed crystal, in r²SCAN+U+rVV10."], "in_general": "The cell is strained slightly along each independent direction, its atoms are relaxed, and the elastic constants are read from the stresses, in the ground state's own method and magnetic order. The moduli are Hill's means for a dense polycrystal at 0 K. They say how a perfect crystal gives at first, and nothing of when it yields or breaks. Our DFT code, VASP or ABINIT gives the forces and stresses, and our own scripts fit the constants to them. Outside our DFT code they also relax the atoms, and they correct VASP's stress for its cutoff."}, "structure": {"cell": {"a": 4.989}, "sites": [["Tl", "1a", 0, 0, 0], ["Mn", "1b", 0.5, 0.5, 0.5], ["Cl", "3c", 0, 0.5, 0.5]], "relaxed_in": "r²SCAN+U+rVV10 (U = 1.7 eV on Mn)", "starting_structure": "a calculated one from the Materials Project"}, "values": {"bulk_modulus_in_GPa": 41, "shear_modulus_in_GPa": 20, "Young's_modulus_in_GPa": 53}, "notes_on_the_results": {"notes": ["Our DFT code strained the relaxed crystal, in r²SCAN+U+rVV10.", "Elastic constants in GPa (atoms relaxed under strains of about 1%): C₁₁ = 74.3, C₁₂ = 25.0, C₄₄ = 18.0.", "A polycrystal, by Hill's mean: bulk modulus 41.5 GPa, shear modulus 20.4 GPa, Young's modulus 52.7 GPa, Poisson's ratio 0.29."]}, "run_times": {"this_calculation": ["Our DFT code, r²SCAN+U+rVV10 relaxation in a fixed cell for the elastic constants, 3 runs (10 atoms, 4×4×4 k-mesh, spin-polarised, 1 step): 6 to 7 s each on 16 vCPUs, summing to 19 s."]}}